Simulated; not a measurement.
{"formula": "ZnTe", "space_group": "F-43m", "property": "band gap's change with temperature", "method": {"name": "the non-adiabatic theory of Allen, Heine and Cardona, with r²SCAN's electrons and harmonic phonons from displaced atoms in a supercell, and a learned potential's thermal expansion", "program": "VASP 6.6.1, with our DFT code for the Born charges, the electronic permittivity and the expansion's effect on the gap; UPET 0.3.1 for the learned potentials; phonopy 4.13.0 to test the phonons; and our own scripts for the force constants, the longest polar waves, Fröhlich's estimate and the expansion", "known_error": "In our tests on tetrahedral group IV, III–V and II–VI semiconductors, 12 slopes near 300 K were typically 12% off measurement, mostly too gentle, and 15 zero-point shifts 40% off (most against the values in Miglio et al., arXiv:2011.12765), mostly too large in size, but other crystals may err far more: in LiH the method missed nearly all of the gap's measured fall from 0 to 300 K."}, "notes": ["Each shift, and each change of the cell, is from the static crystal, whose atoms are at rest. A band edge's shift is positive upward in energy. The edges' wave vectors are the ground state's, and a real or warm crystal may order its valleys otherwise. Excitons, spin–orbit coupling and the phonons' anharmonicity are left out.", "The thermal expansion is by the quasi-harmonic approximation to first order, in the learned potential PET-OMAD, on a structure that the potential relaxed and DFT didn't. Its strains are put on the cell that is given, and DFT gives their effect on the gap.", "Such potentials' expansions are typically 10 to 20% off measurement, and sometimes far more.", "The phonons were calculated in one supercell, of 54 atoms and with one wave vector for its electrons, and interpolated to a mesh of 26×26×26, with a correction for longer polar waves.", "The interpolation has the atoms' dipoles but not their quadrupoles, which overstates the piezoelectric coupling to sound, and can steepen the gap's fall by a few hundredths of a meV/K.", "With Te, spin–orbit coupling can change an edge and its shift.", "The vibrations are calculated without rVV10, in the cell that was relaxed with it.", "Fröhlich's binding, αħω, is what the field of the polar phonons alone would give a carrier at its band edge, and is only for comparison. Its mass is the square of the mean of √m over directions and over the edge's bands, a polar phonon's energy from the edge.", "The gap at 300 K is the ground state's gap without spin–orbit coupling plus the shift, so it has that gap's error.", "The remaining notes are on the crystal's structure and ground state.", "The gap in r²SCAN+rVV10 is typically 20 to 30% too narrow, by our tests.", "With spin–orbit coupling a gap in r²SCAN+rVV10 is usually too narrow, so it needn't be nearer the real one than the gap without."], "structure": {"cell": {"a": 6.082}, "sites": [["Zn", "4a", 0, 0, 0], ["Te", "4c", 0.25, 0.25, 0.25]], "relaxed_in": "r²SCAN+rVV10", "starting_structure": "a measured one from the Crystallography Open Database"}, "values": {"slope_at_300_K_meV_per_K": -0.46, "zero_point_shift_meV": -57, "shift_at_300_K_meV": -162, "change_from_0_to_300_K_meV": -105, "band_gap_at_300_K_in_r²SCAN+rVV10_eV": 1.67, "by_vibrations_at_a_fixed_lattice": {"slope_at_300_K_meV_per_K": -0.33, "zero_point_shift_meV": -37, "shift_at_300_K_meV": -116}, "by_thermal_expansion": {"slope_at_300_K_meV_per_K": -0.13, "zero_point_shift_meV": -20, "shift_at_300_K_meV": -45}, "valence_edge_at_a_fixed_lattice": {"at": "Γ", "slope_at_300_K_meV_per_K": 0.14, "zero_point_shift_meV": 21, "shift_at_300_K_meV": 54}, "conduction_edge_at_a_fixed_lattice": {"at": "Γ", "slope_at_300_K_meV_per_K": -0.18, "zero_point_shift_meV": -16, "shift_at_300_K_meV": -62}, "frohlich_coupling": {"hole": 0.5, "electron": 0.24}, "frohlich_binding_meV": {"hole": 13, "electron": 6}, "frohlich_mass_m_e": {"hole": 0.49, "electron": 0.12}, "mean_electronic_permittivity": 7.8, "mean_static_permittivity": 10.4, "mean_polar_phonon_meV": 26, "mean_phonon_meV": 16, "rms_displacement_along_one_axis_pm": {"Zn": {"0 K": 5.0, "300 K": 12.8}, "Te": {"0 K": 4.0, "300 K": 11.0}}, "volume_change_in_a_learned_potential_percent": {"0 K": 0.4, "300 K": 0.9}}, "measured": ["The measured band gap is 2.39 eV, at 2 K, taken here to be of the form with space group F-43m (quoted by Camargo-Martínez and Baquero, arXiv:1206.3780, 2012).", "A measured gap includes the effects of vibrations and of spin–orbit coupling, which usually narrow it, and an optical one is lower again by the exciton's binding. Where the gap is indirect, a value that isn't said to be direct or indirect may be the lowest direct gap.", "Measured: band gap 2.3 eV (zincblende).", "Measured: band gap 2.25 eV (sphalerite, at Γ).", "Measured: band gap 2.2 eV (cubic, 298 K).", "Measured: electronic permittivity 7.28.", "Measured: electronic permittivity 7.28 (300 K).", "Measured: static permittivity 10.4 (cubic, 300 K).", "Measured: static permittivity 10.1."], "ground_state": {"method": "r²SCAN+rVV10", "program": "our DFT code", "energy_above_hull_meV_per_atom": 0, "band_gap_eV": 1.83, "band_gap_with_spin_orbit_eV": 1.56, "magnetic_order": "none"}, "notes_on_the_results": {"notes": ["A second learned potential, PET-MAD, gives its own expansion, likewise of a structure that it relaxed, which moves the gap by −18 meV at 0 K and −44 meV at 300 K, with a slope of −0.129 meV/K.", "Halving that mesh moves the shifts at 0 and 300 K by 7 and 3 meV, and the slope by 0.02 meV/K.", "In VASP's runs for the vibrations, the gap between the wave vectors of the ground state's edges is 1.87 eV before any shift."]}, "run_times": {"this_property": ["Our DFT code, r²SCAN single point (2 atoms, 7×7×7 k-mesh): 1 s on 4 vCPUs (Intel Xeon).", "Our DFT code, r²SCAN DFPT permittivity and Born charges with their ground state (2 atoms, 7×7×7 k-mesh, 8×8×8 k-mesh for the field's response in a reduced basis): 26 s on 4 vCPUs (Intel Xeon).", "The learned potential PET-OMAD, relaxation, and quasi-harmonic phonons in supercells (2-atom unit cell): 21 s on 4 vCPUs (AMD EPYC).", "Our DFT code, r²SCAN+rVV10 single point, 7 runs (2 atoms, 9×9×9 k-mesh): 2 to 11 s each on 4 vCPUs (Intel Xeon), summing to 32 s.", "Our DFT code, r²SCAN+rVV10 single point with band energies, 7 runs (2 atoms, 6×6×6 k-mesh, bands at 32 k-points): 6 to 8 s each on 4 vCPUs (Intel Xeon), summing to 50 s.", "The learned potential PET-MAD, relaxation, and quasi-harmonic phonons in supercells (2-atom unit cell): 32 s on 4 vCPUs (AMD EPYC)."]}}